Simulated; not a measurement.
{"formula": "CaNb3O6", "space_group": "Immm", "property": "shifts of the vibrations at Γ with pressure", "method": {"name": "harmonic modes at Γ, from force constants by displacements in r²SCAN, in cells with 1% less and more volume, with the shape and atoms relaxed, in the same magnetic order", "program": "The DFT code, with our own scripts for the modes and their slopes", "known_error": "We haven't tested a magnet's slopes against measurement, but in 14 insulators without moments, half of 62 measured slopes, all under 10 cm⁻¹ per GPa, were met within 0.4."}, "notes": ["A Grüneisen parameter is −d ln ν/d ln V, and a slope is that times the frequency over the bulk modulus, both at zero pressure and 0 K.", "In our tests, two codes' Grüneisen parameters differed by up to 0.15 for lines above 170 cm⁻¹, and mostly by up to 0.4 for those from 90 to 150, and none under 90 was compared. For a line near 90 cm⁻¹ that pressure softens fast, they were −5.9 and −4.4.", "Polar modes are taken at their transverse frequencies.", "The magnetic order lowers the symmetry, and so splits some lines. Their means are given.", "The remaining notes are on the crystal's structure and ground state.", "r²SCAN can choose the wrong magnetic order, or give one to a crystal that really has none."], "caution": "The crystal's structure or ground state is in some doubt; see the notes after the results.", "structure": {"cell": {"a": 6.707, "b": 7.074, "c": 10.277}, "sites": [["Ca", "4e", 0.2474, 0, 0], ["Nb", "4f", 0.3071, 0.5, 0], ["Nb", "8l", 0, 0.2242, 0.2766], ["O", "4i", 0, 0, 0.158], ["O", "4j", 0.5, 0, 0.1594], ["O", "16o", 0.2288, 0.3025, 0.1342]], "relaxed_in": "r²SCAN", "starting_structure": "a calculated one from the Open Quantum Materials Database"}, "values": {"highest_mode_slope_cm-1_per_GPa": 4.6, "highest_mode_gruneisen_parameter": 1.26, "least_gruneisen_parameter_of_modes_from_50_cm-1": 0.4, "modes": [{"frequency_cm-1": 123, "symmetry": "Au", "allowed_in": "neither Raman nor infrared", "gruneisen_parameter": 0.7, "slope_cm-1_per_GPa": 0.4, "kinetic_energy_and_motion": "Nb 88%"}, {"frequency_cm-1": 124, "symmetry": "B1g", "allowed_in": "Raman", "gruneisen_parameter": 1.9, "slope_cm-1_per_GPa": 1.3, "kinetic_energy_and_motion": "Ca 91%"}, {"frequency_cm-1": 125, "symmetry": "B2u", "allowed_in": "infrared", "gruneisen_parameter": 4.8, "slope_cm-1_per_GPa": 3.3, "kinetic_energy_and_motion": "Nb 76%"}, {"frequency_cm-1": 155, "symmetry": "B3u", "allowed_in": "infrared", "gruneisen_parameter": 0.8, "slope_cm-1_per_GPa": 0.7, "kinetic_energy_and_motion": "Nb 80%"}, {"frequency_cm-1": 157, "symmetry": "B3g", "allowed_in": "Raman", "gruneisen_parameter": 0.9, "slope_cm-1_per_GPa": 0.8, "kinetic_energy_and_motion": "Nb 96%"}, {"frequency_cm-1": 157, "symmetry": "B2g", "allowed_in": "Raman", "gruneisen_parameter": 1.7, "slope_cm-1_per_GPa": 1.5, "kinetic_energy_and_motion": "Nb 49%, Ca 35%, O 16%"}, {"frequency_cm-1": 158, "symmetry": "B2u", "allowed_in": "infrared", "gruneisen_parameter": 1.9, "slope_cm-1_per_GPa": 1.7, "kinetic_energy_and_motion": "Ca 68%, Nb 28%"}, {"frequency_cm-1": 161, "symmetry": "Ag", "allowed_in": "Raman", "gruneisen_parameter": 0.4, "slope_cm-1_per_GPa": 0.4, "kinetic_energy_and_motion": "Nb 77%"}, {"frequency_cm-1": 163, "symmetry": "B1u", "allowed_in": "infrared", "gruneisen_parameter": 1.6, "slope_cm-1_per_GPa": 1.4, "kinetic_energy_and_motion": "Nb 58%, Ca 36%"}, {"frequency_cm-1": 184, "symmetry": "B3u", "allowed_in": "infrared", "gruneisen_parameter": 0.71, "slope_cm-1_per_GPa": 0.7, "kinetic_energy_and_motion": "Ca 56%, Nb 33%"}, {"frequency_cm-1": 189, "symmetry": "B1g", "allowed_in": "Raman", "gruneisen_parameter": 1.42, "slope_cm-1_per_GPa": 1.5, "kinetic_energy_and_motion": "Nb 80%, O 19%"}, {"frequency_cm-1": 190, "symmetry": "B3g", "allowed_in": "Raman", "gruneisen_parameter": 2.34, "slope_cm-1_per_GPa": 2.4, "kinetic_energy_and_motion": "Nb 91%"}, {"frequency_cm-1": 210, "symmetry": "B2g", "allowed_in": "Raman", "gruneisen_parameter": 1.26, "slope_cm-1_per_GPa": 1.5, "kinetic_energy_and_motion": "Ca 40%, Nb 39%, O 21%"}, {"frequency_cm-1": 240, "symmetry": "B2g", "allowed_in": "Raman", "gruneisen_parameter": 0.92, "slope_cm-1_per_GPa": 1.2, "kinetic_energy_and_motion": "Nb 63%, O 37%"}, {"frequency_cm-1": 242, "symmetry": "Ag", "allowed_in": "Raman", "gruneisen_parameter": 0.88, "slope_cm-1_per_GPa": 1.2, "kinetic_energy_and_motion": "Nb 77%, Ca 21%"}, {"frequency_cm-1": 255, "symmetry": "Au", "allowed_in": "neither Raman nor infrared", "gruneisen_parameter": 0.68, "slope_cm-1_per_GPa": 1.0, "kinetic_energy_and_motion": "O 100%"}, {"frequency_cm-1": 259, "symmetry": "B2u", "allowed_in": "infrared", "gruneisen_parameter": 3.08, "slope_cm-1_per_GPa": 4.4, "kinetic_energy_and_motion": "Nb 75%, O 21%"}, {"frequency_cm-1": 263, "symmetry": "B1g", "allowed_in": "Raman", "gruneisen_parameter": 1.3, "slope_cm-1_per_GPa": 1.9, "kinetic_energy_and_motion": "Nb 57%, O 36%"}, {"frequency_cm-1": 265, "symmetry": "B1u", "allowed_in": "infrared", "gruneisen_parameter": 1.88, "slope_cm-1_per_GPa": 2.7, "kinetic_energy_and_motion": "O 70%, Nb 18%"}, {"frequency_cm-1": 267, "symmetry": "B3g", "allowed_in": "Raman", "gruneisen_parameter": 1.12, "slope_cm-1_per_GPa": 1.6, "kinetic_energy_and_motion": "O 95%"}, {"frequency_cm-1": 278, "symmetry": "B2u", "allowed_in": "infrared", "gruneisen_parameter": 1.5, "slope_cm-1_per_GPa": 2.3, "kinetic_energy_and_motion": "O 78%, Nb 22%"}, {"frequency_cm-1": 284, "symmetry": "Ag", "allowed_in": "Raman", "gruneisen_parameter": 1.57, "slope_cm-1_per_GPa": 2.5, "kinetic_energy_and_motion": "Nb 78%"}, {"frequency_cm-1": 287, "symmetry": "B3u", "allowed_in": "infrared", "gruneisen_parameter": 0.72, "slope_cm-1_per_GPa": 1.1, "kinetic_energy_and_motion": "O 97%"}, {"frequency_cm-1": 299, "symmetry": "B2g", "allowed_in": "Raman", "gruneisen_parameter": 1.39, "slope_cm-1_per_GPa": 2.3, "kinetic_energy_and_motion": "O 75%, Ca 15%"}, {"frequency_cm-1": 302, "symmetry": "B1u", "allowed_in": "infrared", "gruneisen_parameter": 1.96, "slope_cm-1_per_GPa": 3.2, "kinetic_energy_and_motion": "Nb 79%"}, {"frequency_cm-1": 321, "symmetry": "B1u", "allowed_in": "infrared", "gruneisen_parameter": 1.33, "slope_cm-1_per_GPa": 2.3, "kinetic_energy_and_motion": "O 49%, Nb 35%, Ca 16%"}, {"frequency_cm-1": 325, "symmetry": "B1g", "allowed_in": "Raman", "gruneisen_parameter": 0.73, "slope_cm-1_per_GPa": 1.3, "kinetic_energy_and_motion": "O 71%, Nb 27%"}, {"frequency_cm-1": 335, "symmetry": "Ag", "allowed_in": "Raman", "gruneisen_parameter": 0.83, "slope_cm-1_per_GPa": 1.5, "kinetic_energy_and_motion": "O 79%, Nb 17%"}, {"frequency_cm-1": 344, "symmetry": "Ag", "allowed_in": "Raman", "gruneisen_parameter": 1.39, "slope_cm-1_per_GPa": 2.6, "kinetic_energy_and_motion": "Ca 58%, Nb 28%"}, {"frequency_cm-1": 358, "symmetry": "B3u", "allowed_in": "infrared", "gruneisen_parameter": 1.53, "slope_cm-1_per_GPa": 3.0, "kinetic_energy_and_motion": "O 78%, Ca 19%"}, {"frequency_cm-1": 365, "symmetry": "B2g", "allowed_in": "Raman", "gruneisen_parameter": 1.55, "slope_cm-1_per_GPa": 3.1, "kinetic_energy_and_motion": "O 86%"}, {"frequency_cm-1": 372, "symmetry": "B2g", "allowed_in": "Raman", "gruneisen_parameter": 1.02, "slope_cm-1_per_GPa": 2.1, "kinetic_energy_and_motion": "O 89%"}, {"frequency_cm-1": 372, "symmetry": "B1u", "allowed_in": "infrared", "gruneisen_parameter": 1.53, "slope_cm-1_per_GPa": 3.1, "kinetic_energy_and_motion": "O 74%"}, {"frequency_cm-1": 393, "symmetry": "B3g", "allowed_in": "Raman", "gruneisen_parameter": 2.44, "slope_cm-1_per_GPa": 5.3, "kinetic_energy_and_motion": "O 98%; stretches Nb–O"}, {"frequency_cm-1": 421, "symmetry": "Ag", "allowed_in": "Raman", "gruneisen_parameter": 1.05, "slope_cm-1_per_GPa": 2.4, "kinetic_energy_and_motion": "O 96%"}, {"frequency_cm-1": 426, "symmetry": "Au", "allowed_in": "neither Raman nor infrared", "gruneisen_parameter": 1.09, "slope_cm-1_per_GPa": 2.5, "kinetic_energy_and_motion": "O 92%; stretches Nb–O"}, {"frequency_cm-1": 435, "symmetry": "B3u", "allowed_in": "infrared", "gruneisen_parameter": 0.87, "slope_cm-1_per_GPa": 2.1, "kinetic_energy_and_motion": "O 99%"}, {"frequency_cm-1": 437, "symmetry": "B2u", "allowed_in": "infrared", "gruneisen_parameter": 3.11, "slope_cm-1_per_GPa": 7.5, "kinetic_energy_and_motion": "O 90%; stretches Nb–O"}, {"frequency_cm-1": 461, "symmetry": "B3g", "allowed_in": "Raman", "gruneisen_parameter": 2.5, "slope_cm-1_per_GPa": 6.3, "kinetic_energy_and_motion": "O 98%; stretches Nb–O"}, {"frequency_cm-1": 466, "symmetry": "B2u", "allowed_in": "infrared", "gruneisen_parameter": 2.31, "slope_cm-1_per_GPa": 5.9, "kinetic_energy_and_motion": "O 91%; stretches Nb–O"}, {"frequency_cm-1": 479, "symmetry": "B2u", "allowed_in": "infrared", "gruneisen_parameter": 2.14, "slope_cm-1_per_GPa": 5.6, "kinetic_energy_and_motion": "O 93%; stretches Nb–O"}, {"frequency_cm-1": 483, "symmetry": "B1u", "allowed_in": "infrared", "gruneisen_parameter": 0.81, "slope_cm-1_per_GPa": 2.1, "kinetic_energy_and_motion": "O 90%; stretches Nb–O"}, {"frequency_cm-1": 484, "symmetry": "B2g", "allowed_in": "Raman", "gruneisen_parameter": 0.8, "slope_cm-1_per_GPa": 2.1, "kinetic_energy_and_motion": "O 86%; stretches Nb–O"}, {"frequency_cm-1": 489, "symmetry": "B1g", "allowed_in": "Raman", "gruneisen_parameter": 0.81, "slope_cm-1_per_GPa": 2.2, "kinetic_energy_and_motion": "O 80%, Nb 19%; stretches Nb–O"}, {"frequency_cm-1": 495, "symmetry": "B3u", "allowed_in": "infrared", "gruneisen_parameter": 0.82, "slope_cm-1_per_GPa": 2.2, "kinetic_energy_and_motion": "O 90%; stretches Nb–O"}, {"frequency_cm-1": 517, "symmetry": "Ag", "allowed_in": "Raman", "gruneisen_parameter": 0.96, "slope_cm-1_per_GPa": 2.7, "kinetic_energy_and_motion": "O 89%; stretches Nb–O"}, {"frequency_cm-1": 518, "symmetry": "B3g", "allowed_in": "Raman", "gruneisen_parameter": 1.68, "slope_cm-1_per_GPa": 4.8, "kinetic_energy_and_motion": "O 97%; stretches Nb–O"}, {"frequency_cm-1": 532, "symmetry": "Au", "allowed_in": "neither Raman nor infrared", "gruneisen_parameter": 2.01, "slope_cm-1_per_GPa": 5.9, "kinetic_energy_and_motion": "O 97%; stretches Nb–O"}, {"frequency_cm-1": 565, "symmetry": "B1u", "allowed_in": "infrared", "gruneisen_parameter": 1.64, "slope_cm-1_per_GPa": 5.1, "kinetic_energy_and_motion": "O 93%; stretches Nb–O"}, {"frequency_cm-1": 568, "symmetry": "B3u", "allowed_in": "infrared", "gruneisen_parameter": 1.74, "slope_cm-1_per_GPa": 5.4, "kinetic_energy_and_motion": "O 97%; stretches Nb–O"}, {"frequency_cm-1": 589, "symmetry": "B2u", "allowed_in": "infrared", "gruneisen_parameter": 1.97, "slope_cm-1_per_GPa": 6.4, "kinetic_energy_and_motion": "O 92%; stretches Nb–O"}, {"frequency_cm-1": 615, "symmetry": "B1u", "allowed_in": "infrared", "gruneisen_parameter": 1.29, "slope_cm-1_per_GPa": 4.3, "kinetic_energy_and_motion": "O 87%; stretches Nb–O"}, {"frequency_cm-1": 618, "symmetry": "B1g", "allowed_in": "Raman", "gruneisen_parameter": 1.47, "slope_cm-1_per_GPa": 5.0, "kinetic_energy_and_motion": "O 93%; stretches Nb–O"}, {"frequency_cm-1": 627, "symmetry": "B2g", "allowed_in": "Raman", "gruneisen_parameter": 1.36, "slope_cm-1_per_GPa": 4.7, "kinetic_energy_and_motion": "O 89%; stretches Nb–O"}, {"frequency_cm-1": 627, "symmetry": "Ag", "allowed_in": "Raman", "gruneisen_parameter": 0.99, "slope_cm-1_per_GPa": 3.4, "kinetic_energy_and_motion": "O 92%; stretches Nb–O"}, {"frequency_cm-1": 636, "symmetry": "B3g", "allowed_in": "Raman", "gruneisen_parameter": 1.68, "slope_cm-1_per_GPa": 5.9, "kinetic_energy_and_motion": "O 100%; stretches Nb–O"}, {"frequency_cm-1": 670, "symmetry": "Ag", "allowed_in": "Raman", "gruneisen_parameter": 1.26, "slope_cm-1_per_GPa": 4.6, "kinetic_energy_and_motion": "O 99%; stretches Nb–O"}], "bulk_modulus_GPa": 182, "percent_change_of_axes_for_1_percent_of_volume": {"a": 0.47, "b": 0.28, "c": 0.25}}, "ground_state": {"method": "r²SCAN", "program": "dft", "energy_above_hull_meV_per_atom": 12, "magnetic_order": "antiferromagnetic"}, "notes_on_the_results": {"notes": ["A separate calculation of its harmonic spectrum, by frozen waves, found no imaginary mode at its own wavevectors.", "The remaining notes are on the crystal's structure and ground state.", "In r²SCAN, a gap as narrow as this crystal's is often half the real one, or less."]}, "run_times": {"this_property": ["r²SCAN relaxation in a fixed cell, 7 runs (40 atoms, 96 k-points, spin-polarised): from 48 s (4 steps) to 1.8 min (6 steps) on 16 vCPUs (AMD EPYC), summing to 8.8 min.", "r²SCAN finite-difference Γ-point phonons with their ground state, 3 runs (40 atoms, 96 k-points, spin-polarised): 43 to 71 min each on 16 vCPUs, summing to 2.9 h.", "Together these used 49 vCPU-hours."]}}